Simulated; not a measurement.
{"formula": "PtV2Se7", "space_group": "C2/m", "property": "band gap", "method": {"name": "HSE06, without phonons or spin–orbit coupling", "program": "dft", "known_error": "In our tests HSE06 left no gap in two magnets that are measured to have one of about 1 eV or more."}, "notes": ["The calculation keeps the crystal's symmetry, so it could miss a gap that needs orbitals or charges to order, or atoms to pair.", "The remaining notes are on the crystal's structure and ground state.", "Without a U, r²SCAN+rVV10 can turn an insulating sulfide or selenide with moments into a metal, as r²SCAN did GaV₄S₈ in our tests, though most such metals had no gap in HSE06 either.", "r²SCAN+rVV10 can give a metal moments that are too large, or that the real one lacks, and can choose the wrong order."], "caution": "Some of these results are doubtful; see the notes after them.", "values": {"band_gap_eV": 0.0, "sizes_of_the_largest_moments_within_atomic_spheres_μB": {"V": 1.16}}, "structure": {"cell": {"a": 13.835, "b": 3.424, "c": 18.551, "beta": 109.31}, "sites": [["Pt", "4i", 0.1922, 0, 0.2099], ["V", "4i", 0.2665, 0, 0.9079], ["V", "4i", 0.3478, 0, 0.6015], ["Se", "4i", 0.0296, 0, 0.4201], ["Se", "4i", 0.0687, 0, 0.2967], ["Se", "4i", 0.1479, 0, 0.9897], ["Se", "4i", 0.2309, 0, 0.6909], ["Se", "4i", 0.2949, 0, 0.4494], ["Se", "4i", 0.3501, 0, 0.1688], ["Se", "4i", 0.4206, 0, 0.8766]], "relaxed_in": "r²SCAN+rVV10", "starting_structure": "a calculated one from the Open Quantum Materials Database"}, "ground_state": {"method": "r²SCAN+rVV10", "program": "dft", "energy_above_hull_meV_per_atom": 79, "band_gap_eV": 0.0, "band_gap_with_spin_orbit_eV": 0.0, "magnetic_order": "antiferromagnetic"}, "notes_on_the_results": {"notes": ["The valence and conduction bands overlap, by at least 0.06 eV.", "HSE06's state is the lower of two that were found with the d or f orbitals filled differently, by 2 meV per atom.", "The remaining notes are on the crystal's structure and ground state.", "In its magnetic order, a distortion shifts atoms by up to 0.05 Å, which is averaged out in the structure that is given."]}, "run_times": {"this_property": ["HSE06 single point with band energies, 2 runs (80 atoms, 4 k-points, bands at 3 k-points, spin-polarised): 11 to 23 min each on 32 vCPUs (Intel Xeon).", "PBEsol+U single point, 6 runs (80 atoms, 4 k-points, spin-polarised): 38 to 50 s each on 16 vCPUs (Intel Xeon), summing to 4.6 min.", "PBEsol+U search for the lowest filling of the orbitals (80 atoms, 4 k-points, spin-polarised, light settings): 29 min on 32 vCPUs (Intel Xeon).", "Together these used 35 vCPU-hours."]}}